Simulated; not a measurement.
{"formula": "CeCuSbH", "space_group": "P3m1", "property": "magnetic ground state among collinear orders", "method": {"name": "r²SCAN", "program": "dft", "known_error": "On compounds of Ce, Yb and the actinides in our tests, it told rightly whether a magnet has a net moment or is an antiferromagnet in 29 of 41, and gave moments to 30 of 43 that have no magnetic order. Its competing phases and elements may have used any of our builds. Put on one zero, their energies agreed within 0.13 meV per atom in nine of ten, but about one magnetic run in fifty ended in another state."}, "notes": ["The moments are spins alone, and a site's is that within a sphere whose radius is about 0.4 of its atom's shortest bond.", "The values with spin–orbit coupling rest on a further run, with no atom moved and the spins started along c. All the others leave it out. A small change in Ce's spin doesn't show that the coupling matters little.", "r²SCAN leaves the 4f electron of trivalent Ce at the Fermi level, which can make an insulator a metal. A partly filled 4f shell has several states in r²SCAN, and a calculation can end in one that is up to 0.1 eV per atom above the lowest.", "Beside the open 4f shell of trivalent Ce, Eu or Yb, the gap in r²SCAN usually opens at the 4f levels, and was 4 to 8 times too narrow in our tests on five oxides.", "The moment on Ce is the spin alone, without the orbital moment, which opposes the spin and is usually larger."], "caution": "Some of these results are doubtful; see the notes after them.", "structure": {"cell": {"a": 4.357, "c": 4.511}, "sites": [["Ce", "1a", 0, 0, 0], ["Cu", "1b", "1/3", "2/3", 0.4064], ["Sb", "1c", "2/3", "1/3", 0.5301], ["H", "1b", "1/3", "2/3", 0.0438]], "relaxed_in": "r²SCAN", "starting_structure": "a calculated one from the Alexandria database"}, "values": {"magnetic_order": "antiferromagnetic", "kind_of_order_is_decided_in_this_method": false, "net_moment_μB_per_formula_unit": 0.0, "site_moments_μB": {"Ce": [0.98, -0.98]}, "with_spin_orbit": {"sizes_of_spin_moments_μB": {"Ce": 0.97}}, "without_it_on_the_same_k_points": {"sizes_of_spin_moments_μB": {"Ce": 0.98}}, "list_of_orders": [{"order": "the ground state's order (spins opposed in 2/3 of the Ce–Ce pairs at 4.36 Å and none at 4.51 Å)", "energy_meV_per_magnetic_atom": -0.8}, {"order": "parallel spins", "energy_meV_per_magnetic_atom": 0}, {"order": "spins opposed in 2/3 of the Ce–Ce pairs at 4.36 Å and all at 4.51 Å", "energy_meV_per_magnetic_atom": 2.3}, {"order": "spins opposed in none of the Ce–Ce pairs at 4.36 Å and all at 4.51 Å", "energy_meV_per_magnetic_atom": 2.7}]}, "ground_state": {"method": "r²SCAN", "program": "dft", "energy_above_hull_meV_per_atom": 0}, "notes_on_the_results": {"notes": ["A run with spin–orbit coupling can settle in several states, so it was started both afresh and from the saved density of a run without the coupling. The start from the density gives the values with the coupling, since it ended 34 meV per Ce atom below the fresh start, which had no gap, or one under 0.05 eV. These starts can't rule out a still lower state. Each run that read the density was on the DFT code, and its time includes a repeat of the run that saved it.", "By their coarse meshes of k-points, the list's energies can be several meV off.", "The magnetic order is undecided, since the lowest states are too close to rank with confidence. One of them has a net moment of 1.0 μB per formula unit, and the values are for another. Spins are opposed in 2/3 of the Ce–Ce pairs at 4.36 Å and in none at 4.51 Å. The spins form alternating (100) layers, 3.8 Å apart.", "This is the lowest state found from five collinear starts. The list's distances and energies, per Ce, are from rougher runs with fewer k-points, on the structure relaxed from parallel spins. With the full k-points, and relaxed only where that promised a gain, this state lies 0.8 meV per Ce below parallel spins. Relaxing this order promised next to no gain, so its structure is the one to which the parallel start relaxed. The gap depends on the order: in r²SCAN and on the same k-points, another state, with a net moment of 1.0 μB per formula unit, has a gap that is 0.13 eV narrower. The list leaves out the state without moments, which lies at +537."]}}